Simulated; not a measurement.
{"formula": "Tl4S3", "space_group": "P2_1/c", "property": "surface energy and band edges", "of": {"face": "(1 0 0)", "termination": "S, with 2 Tl at 0.21 Å beneath it as cut"}, "method": {"name": "r²SCAN+rVV10 on a slab, with HSE06 for the band edges that are marked so", "program": "dft", "known_error": "In our tests on ten faces, ionisation energies were on average 0.4 eV off in HSE06 and 0.8 in r²SCAN, and up to 1.1 and 1.7 too low (MgO), and seven faces' affinities 0.3 and 0.4 eV off on average, and up to 0.9 and 1.2; the surface energy is untested."}, "notes": ["The cut breaks 15.4 Tl–S (2.98 to 3.14 Å) bonds per nm², for the two new faces together.", "The slab is bare and stoichiometric. A learned potential (PET-OMat) chose its cut and starting positions, from which r²SCAN+rVV10 relaxed it, with its middle held. A reconstruction may have been missed.", "The remaining notes are on the crystal's structure and ground state.", "Without spin–orbit coupling, a narrow gap in r²SCAN+rVV10 of a compound of Sb, Te, Hg or Tl can be too wide as well as too narrow."], "caution": "Some of these results are doubtful; see the notes after them.", "structure": {"cell": {"a": 7.712, "b": 12.999, "c": 7.97, "beta": 103.59}, "sites": [["Tl", "4e", 0.0542, -0.001, 0.2842], ["Tl", "4e", 0.16, 0.2309, 0.034], ["Tl", "4e", 0.3783, 0.6854, 0.5893], ["Tl", "4e", 0.3846, 0.5579, 0.2064], ["S", "4e", 0.0559, 0.7502, 0.2674], ["S", "4e", 0.2674, 0.0448, 0.034], ["S", "4e", 0.409, 0.1421, 0.553]], "relaxed_in": "r²SCAN+rVV10", "starting_structure": "a measured one from the Crystallography Open Database", "slab": {"atoms": 84, "thickness_A": 22.5, "surface_cell": {"a": 7.97, "b": 13.0, "gamma": 90.0}}}, "values": {"surface_energy_J_per_m2": 0.39, "ionisation_energy_eV": 4.44, "electron_affinity_eV": 3.43, "ionisation_energy_hse06_eV": 4.52, "electron_affinity_hse06_eV": 3.16, "gap_at_face_eV": 1.01, "tensile_surface_stress_averaged_over_directions_N_per_m": 0.5, "outer_atoms_move_out_from_slab_middle_A": {"S": -0.06}}, "ground_state": {"method": "r²SCAN+rVV10", "program": "dft", "energy_above_hull_meV_per_atom": 0, "magnetic_order": "none"}, "notes_on_the_results": {"notes": ["Relaxing moves Tl atoms by up to 3.4 Å, so the values are of a face that has rearranged, and may no longer end as it was cut.", "The values leave out spin–orbit coupling, which takes the crystal's gap from 1.01 to 0.95 eV, and can move both band edges.", "Another cut of this face, which the learned potential puts about as low or lower, wasn't calculated to the end or failed a check."]}, "run_times": {"this_property": ["The learned potential PET-OMat, first guess at the structure, which DFT may not use (28 atoms): 10 s on 4 vCPUs (AMD EPYC).", "The learned potential PET-OMat, screening and relaxations of candidate slabs, 3 runs (at most 128 atoms): from 2.2 min (1 face) to 12 min (14 faces) on 16 vCPUs (AMD EPYC), summing to 16 min.", "r²SCAN+rVV10 relaxation in a fixed cell, 8 runs (cell with vacuum): from 54 s (56 atoms, 6 k-points, 10 steps) to 4.2 min (56 atoms, 6 k-points, 8 steps) on 16 vCPUs, summing to 16 min.", "r²SCAN+rVV10 single point, 16 runs: from 6 s (28 atoms, 24 k-points) to 67 s (84 atoms, 12 k-points, cell with vacuum) on 16 vCPUs, summing to 7.5 min.", "r²SCAN+rVV10 single point with band energies, 4 runs: from 17 s (28 atoms, 24 k-points, bands at 1 k-point) to 5.5 min (112 atoms, 6 k-points, bands at 17 k-points, cell with vacuum) on 16 vCPUs (Intel Xeon), summing to 10 min.", "r²SCAN+rVV10 single point with band energies (28 atoms, 12 k-points, bands at 1 k-point): 32 s on 4 vCPUs (Intel Xeon).", "HSE06 single point with band energies (28 atoms, 12 k-points, bands at 4 k-points): 38 s on 32 vCPUs (Intel Xeon).", "HSE06 single point, 3 runs (56 atoms, cell with vacuum): from 50 s (2 k-points) to 8.4 min (6 k-points) on 16 vCPUs, summing to 10 min.", "Together these used 17 vCPU-hours.", "These runs were for 5 cuts of its faces together."]}}